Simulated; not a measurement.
{"formula": "Be2Sn2As3P", "space_group": "C2", "property": "spontaneous polarisation and its reversal", "method": {"name": "r²SCAN, with a search for a non-polar structure from which the Berry phase could be followed, at 0 K", "program": "The DFT code, with our own scripts for that search", "known_error": "The error of these figures isn't known, since our tests against measurement counted no such run."}, "notes": ["Of six far references that were found, DFT was given only the two that a learned potential, PET-OMat, chose after relaxing each itself. No value here is the potential's.", "The search can miss a real ferroelectric, as in our tests it did NaNO₂, which reverses by turning its groups.", "The values leave out spin–orbit coupling."], "caution": "Some of these results are doubtful; see the notes after them.", "structure": {"cell": {"a": 12.473, "b": 5.562, "c": 5.561, "beta": 116.28}, "sites": [["Be", "4c", 0.1214, 0, 0.3804], ["Sn", "4c", 0.1241, 0.4876, 0.87], ["As", "2a", 0, 0.7955, 0], ["As", "4c", 0.2499, 0.7439, 0.6952], ["P", "2b", 0, 0.1954, 0.5]], "relaxed_in": "r²SCAN", "starting_structure": "a calculated one from the Open Quantum Materials Database"}, "values": {"spontaneous_polarisation_μC_per_cm2": null, "switching_barrier_upper_bound_meV_per_atom": null, "polar_well_depth_upper_bound_meV_per_atom": null, "ideal_switching_field_upper_bound_MV_per_cm": null}, "ground_state": {"method": "r²SCAN", "program": "dft", "energy_above_hull_meV_per_atom": 3, "magnetic_order": "none"}, "notes_on_the_results": {"notes": ["This run failed a check, so its figures are only in these notes, as calculated, and aren't given as values. The non-polar structure that was found is so distant that, without a firm path to it, it says little of the polar well.", "No polarisation or barrier is given. The reference is a non-polar structure halfway to the reversed crystal, but it has no gap, or one under 0.15 eV, in r²SCAN (whose gaps are usually too narrow). Each atom is taken straight to a nearby place of its kind in the reversed copy, so routes on which a group turns far, and most on which layers slide, aren't tried.", "Relaxed with its symmetry held, the reference has space group C2/m, and came out 555 meV per atom above the crystal.", "With its own axes and origin, it has a = 13.411 Å, b = 5.42 Å, c = 5.171 Å and beta = 98.38°, with Be at 4i (0.1306, 0, 0.3201), Sn at 4i (0.4102, 0, 0.264), As at 2a (0, 0, 0), As at 4f (0.25, 0.25, 0.5) and P at 2c (0, 0, 0.5).", "Another reference, in space group C2/m, lies 556 meV per atom above the crystal. It gives no polarisation, since it has no gap, or one under 0.15 eV, in r²SCAN (whose gaps are usually too narrow).", "The reference lies so high that it says little of how firmly the crystal is polar, and no depth is given for the polar well.", "The search found only far references, which take a large shear, or a shift of over 1.2 Å for some atom or 0.56 Å as a root mean square. A real crystal may well not switch by so long a route.", "The remaining notes are on the crystal's structure and ground state.", "At its size, the gap in r²SCAN is typically 20 to 40% too narrow, by our tests, and can be under half the real one."]}, "run_times": {"this_property": ["The learned potential PET-OMat, screening of polarisation-switching paths (8 atoms, 6 paths): 27 s on 4 vCPUs (AMD EPYC).", "r²SCAN relaxation, 6 runs (8 atoms): from 17 s (243 k-points, 10 steps) to 33 s (648 k-points, 8 steps) on 16 vCPUs (AMD EPYC), summing to 2.4 min.", "r²SCAN single point (8 atoms, 480 k-points): 10 s on 16 vCPUs (AMD EPYC).", "Together these used 42 vCPU-minutes."]}}